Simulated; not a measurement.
{"what": "Modifying a surface, as before an etch: added HCl, on bare α-Al₂O₃(0001)", "coverage": "4 HCl molecules in the cell, which is 2.9 per nm², or 4/7 for each (1×1) cell of the unreconstructed face", "series": "The coverage changes, through 1, 4, 7, 10, 14 and 21 in the cell.", "method": "Plane-wave PAW DFT in our DFT code, with a smooth cutoff centred on 570 eV, a Γ-centred 2×2 mesh, a dipole correction, and Gaussian smearing of 0.02 eV, extrapolated to zero. Slabs and gases were relaxed in r²SCAN+rVV10. RPBE, rev-vdW-DF2 and HSE06 are single points on the r²SCAN+rVV10 structures and lattice, and of those only rev-vdW-DF2 has dispersion. The cell keeps the untreated lattice, so a modified layer can be strained. Energies have no zero-point, thermal or spin–orbit terms, and none is a barrier. Each slab's energy had a search for lower electronic states, spin-polarised ones included (a lighter one in HSE06). Each gas is the lowest of a few shapes, in each functional's own lowest spin, which needn't be the measured ground state.", "starting_surface": "Al₅₆O₈₄, over 137.0 Å². The slab was cut from the bulk crystal, with 4 Al–O₃–Al layers, of which the lowest is held. Its back is bare and relaxed.", "search": "Basin hopping with short anneals, on the learned potentials PET-MAD-XS and PET-MAD-S (1.6), which have no spin, tried 7,736 structures, with the added atoms on the surface, in its bonds and beneath it. The lowest structures at a lower coverage (repeated at other sites) and with other added elements were also tried here, first on a learned potential. The surface's own atoms could move, but none was added or lost. A structure didn't count if a molecule had come off (but for a hydride that hydrogen bonds hold), if two like added atoms had bonded, if one lay among the held atoms, or if it stood over 6 Å above the starting top. DFT calculated 16 of them and relaxed 12, with PET-MAD-S choosing the optimiser's steps. The lowest in this cell needn't be the real surface's form, nor one that it can reach.", "known_errors": "This surface's values haven't been checked against measurements. On elemental metals, r²SCAN+rVV10 overbound 14 measured adatoms by a mean 12% of their bonds (0.41 eV), and RPBE erred by 5%. Against nine measured enthalpies of reactions among main-group gases, the bare electronic energies were off by a mean 2% (0.16 eV) in r²SCAN+rVV10, 8% in RPBE, 5% in rev-vdW-DF2 and 2% in HSE06. Against four of tungsten's fluorides, which also lack spin–orbit coupling, r²SCAN+rVV10 overbound by a mean 7% (0.9 eV). Removal energies haven't been checked against measurements, and aren't etch rates. They can jump by several eV between coverages, with how well the hole heals. Of about 1,600 whose remaining atoms another calculation also reached, a fifth were over 10% lower with the rest in its lowest known form. RPBE's removal energies can be far below the others'. In one test each on Si, TiN and HfO₂, relaxing the slabs in RPBE at its own volume raised them by 1, 5 and 19% (up to 0.65 eV), which closed under a fifth of that difference. A second search, twice as hard and from another seed, ended over 0.05 eV a cell above or below the first in 3 of 78 plain overlayers, and in 33 of 76 rebuilt layers. Those 33 differed by a median 3% of the mean reaction energy (0.04 eV), and four by over 10%. On the same structures and one k-point, VASP differed from our DFT code by a mean 0.7% in both 173 reaction energies (0.01 eV) and 100 removal energies (0.03 eV).", "lowest_structure_in_r²SCAN+rVV10": "The added atoms lie on the surface, and break none of its back bonds. Still whole: 0 of the 4 HCl. New bonds among the surface's own atoms: 3 Al–O.", "reaction_energies_eV (negative is downhill)": [{"reaction": "HCl(g) → HCl(surface, split or whole)", "mean_from_the_starting_surface": {"r²SCAN+rVV10": -2.19, "RPBE": -1.74, "rev-vdW-DF2": -2.02, "HSE06": -1.96}, "methods_on_its_sign": "they agree", "mean_from_1_to_4_in_the_cell": {"r²SCAN+rVV10": -2.17, "RPBE": -1.71, "rev-vdW-DF2": -2.0, "HSE06": -1.93}}], "taking_off_an_atom": {"about": "The energy to take one atom of the surface into the gas, alone or with ligands from within 5 Å. PET-MAD-S ranked up to 12 unlike atoms that have enough within that reach, mostly with only their own and the nearest others, and DFT relaxed what the easiest of those left behind. That had no further search, so each value is an upper bound on its reaction's energy in this cell. A lone atom was taken from a modified site. Bonds and moves are net changes, since a like atom can drop into the hole. Only these products were tried.", "from_this_surface": [{"leaves_as": "AlCl₃(g)", "its_unpaired_electrons_in_r²SCAN+rVV10": 0, "energy_eV": {"r²SCAN+rVV10": 7.35, "RPBE": 6.22, "rev-vdW-DF2": 7.1, "HSE06": 6.53}, "methods_on_the_sign": "they agree", "bonds_cut": {"Al–O": 6, "Al–Cl": 3}, "net_bonds_gained_by_the_rest": {"Al–O": 3}, "its_ligands": "It had none of its 3 ligands, and took 3 from other atoms.", "atoms_tried": 1, "largest_move_of_the_rest_Å": 1.3}, {"leaves_as": "H₂O(g)", "its_unpaired_electrons_in_r²SCAN+rVV10": 0, "energy_eV": {"r²SCAN+rVV10": 2.97, "RPBE": 1.78, "rev-vdW-DF2": 2.62, "HSE06": 2.51}, "methods_on_the_sign": "they agree", "bonds_cut": {"Al–O": 3, "O–H": 1}, "net_bonds_gained_by_the_rest": {"Al–O": 1}, "its_ligands": "It had 1 of its 2 ligands, and took 1 from other atoms.", "atoms_tried": 12, "largest_move_of_the_rest_Å": 1.15}]}, "the_modified_layer": {"about": "All in r²SCAN+rVV10, as means over each group. For the surface's own atoms, two numbers are the values before and after the modification. Bonds are judged by distance. A back bond joins two of the starting surface's atoms, other than H and terminal groups, and counts as broken once it's 25% longer or another atom has gone into it. ICOHP (more negative for a stronger covalent bond, and not a bond energy) and the bond order ICOBI come from our DFT code's own, still provisional projection, and compare only between bonds of the same elements. Bader's charges are left out where their basins are in doubt. Löwdin's depend on the projection, and show only trends.", "added_atoms": [{"atoms": "4 Cl, bonded to 1 Al", "height_over_those_Å": 2.08, "Bader_charge_e": -0.83, "Löwdin_charge_e": -0.31, "Cl–Al": {"length_Å": 2.1, "ICOHP_eV": -7.79, "ICOBI": 0.92}}, {"atoms": "4 H, bonded to 1 O", "height_over_those_Å": 0.78, "Bader_charge_e": 0.63, "Löwdin_charge_e": 0.44, "H–O": {"length_Å": 0.973, "ICOHP_eV": -9.0, "ICOBI": 0.76}}], "lowest_and_highest_added_atom_over_the_starting_top_Å": [0.73, 2.67], "mean_distance_to_the_nearest_like_added_atom_Å": {"H": 3.72, "Cl": 4.65}, "the_surface's_atoms": [{"atoms": "4 Al, bonded to 1 Cl of the added atoms", "rise_Å": 0.57, "Bader_charge_e": [2.55, 2.56], "change_of_Löwdin_charge_e": -0.21, "back_bonds_an_atom": {"before": 3.0, "kept": 3.0}, "kept_back_bonds": {"to": "O", "length_Å": [1.687, 1.786], "ICOHP_eV": [-6.94, -5.58], "ICOBI": [0.701, 0.526]}}, {"atoms": "4 O, bonded to 1 H of the added atoms", "rise_Å": 0.11, "Bader_charge_e": [-1.71, -1.53], "change_of_Löwdin_charge_e": 0.16, "back_bonds_an_atom": {"before": 3.0, "kept": 3.0}, "kept_back_bonds": {"to": "Al", "length_Å": [1.791, 1.96], "ICOHP_eV": [-5.83, -4.02], "ICOBI": [0.517, 0.341]}}], "broken_back_bonds_in_the_cell": 0}, "levels_eV": {"about": "The edges are the highest filled and lowest empty levels on the mesh, from the vacuum over the top face. The whole slab's are often states of its untreated back. They are a thin slab's, which may be surface states, and aren't the bulk's ionisation energy or electron affinity.", "edges": {"r²SCAN+rVV10": {"before": {"whole_slab": [-6.65, -1.29]}, "after": {"whole_slab": [-8.19, -3.24]}}, "HSE06": {"before": {"whole_slab": [-7.37, -1.19]}, "after": {"whole_slab": [-8.89, -3.2]}}}, "rise_of_the_vacuum_level_over_the_held_atoms'_potential": {"r²SCAN+rVV10": 2.04, "RPBE": 2.02, "rev-vdW-DF2": 1.92, "HSE06": 2.09}}, "other_structures": {"others_that_r²SCAN+rVV10_relaxed_to_within_0.01_to_0.2_eV_a_cell": 3, "some_with_other_sites_or_bonds (which needn't be the next lowest)": [{"r²SCAN+rVV10_energy_above_this_one_eV_a_cell": 0.42, "added_atoms": "4 Cl bonded to 1 Al; 4 H bonded to 1 O. Broken bonds of the surface's own: 1. New ones: 4."}]}, "structure": {"about": "Relaxed in r²SCAN+rVV10, in Cartesian Å, and without its 63 deepest atoms.", "cell": [[12.576, 0.0, 0.0], [-6.288, 10.891, 0.0], [0.0, 0.0, 26.0]], "added": ["Cl 4.49 5.69 11.44", "Cl 3.67 10.35 11.43", "Cl 5.29 1.03 11.41", "Cl 8.82 4.25 11.39", "H 6.37 4.71 9.53", "H 5.55 9.42 9.52", "H -2.71 10.72 9.50", "H 8.81 6.34 9.49"], "others": ["Al 4.30 5.78 9.35", "Al 3.44 10.45 9.34", "Al 5.53 1.15 9.33", "Al 9.02 3.97 9.31", "Al 0.91 2.63 8.87", "Al 0.02 7.26 8.87", "O 5.99 5.15 8.75", "O 5.13 9.81 8.74", "O 8.68 5.75 8.73", "O 4.13 0.01 8.72", "O -0.26 8.91 8.64", "O -0.38 1.56 8.64", "O 1.59 6.69 8.63", "O 0.62 4.27 8.63", "O -1.30 6.22 8.62", "O 2.48 2.02 8.62", "O 9.60 1.12 8.59", "O -2.06 3.58 8.59", "O 4.23 7.34 8.59", "O 6.79 7.76 8.58", "O -4.74 10.49 8.58", "O 2.34 9.36 8.58", "O 3.23 4.68 8.58", "O 6.93 0.49 8.58", "O 5.16 2.67 8.57", "O -2.94 8.22 8.57", "O 7.70 3.14 8.56", "Al -4.50 8.84 8.09", "Al 3.64 3.14 7.78", "Al 0.00 0.06 7.77", "Al 2.71 7.82 7.77", "Al -0.91 4.66 7.77", "Al -1.75 9.32 7.76", "Al 7.14 6.22 7.74", "Al 8.09 1.56 7.74", "Al 0.93 9.89 7.51", "Al 10.75 2.08 7.51", "Al 1.83 5.20 7.48", "Al 5.35 8.20 7.44", "Al 2.65 0.60 7.41", "Al -2.61 6.76 7.40", "Al 6.29 3.54 7.39", "O 6.64 9.38 6.57", "O -3.27 9.79 6.56", "O 8.31 7.26 6.55", "O 7.47 4.81 6.52", "O 11.21 0.44 6.51", "O -0.74 10.30 6.50", "O 0.21 5.65 6.48", "O 1.31 8.28 6.47", "O -0.63 3.23 6.47", "O -2.31 5.18 6.47", "O 5.80 6.66 6.47", "O 2.20 3.59 6.47", "O 3.86 1.65 6.47", "O 3.85 8.74 6.46", "O 4.73 4.06 6.46", "O 2.96 6.35 6.44", "O 9.21 2.51 6.44", "O 1.10 0.98 6.44", "O -1.49 7.90 6.44", "O 8.35 0.11 6.44", "O 6.71 2.04 6.41", "Al 3.59 10.37 5.63", "Al 8.99 4.14 5.63", "Al 5.39 1.03 5.61", "Al 4.46 5.68 5.61", "Al 0.89 2.63 5.59", "Al 0.04 7.26 5.59", "Al -4.49 8.82 5.49", "Al -0.90 4.68 5.18", "Al 2.71 7.78 5.18", "Al 3.59 3.10 5.18", "Al -0.02 0.04 5.17", "Al 8.09 1.55 5.16", "Al -1.76 9.33 5.16", "Al 7.16 6.19 5.16"]}, "second_search": {"method": "A random sample of series was searched again, twice as hard and from another seed, with the same DFT. The rest of this record is the first search's.", "lowest_structure_in_r²SCAN+rVV10": "The added atoms lie on the surface, and break none of its back bonds. Still whole: 0 of the 4 HCl. New bonds among the surface's own atoms: 3 Al–O.", "mean_energy_of HCl(g) → HCl(surface, split or whole), eV": {"r²SCAN+rVV10": -2.18, "RPBE": -1.71, "rev-vdW-DF2": -2.0}, "rise_of_the_vacuum_level_eV": {"r²SCAN+rVV10": 2.15, "RPBE": 2.13, "rev-vdW-DF2": 2.03}}, "run_times": ["r²SCAN+rVV10 relaxation of the starting surface in our DFT code, with other functionals' single points (140 atoms): 652 s on 16 vCPUs (AMD EPYC).", "r²SCAN+rVV10 relaxations of a gas in our DFT code, with other functionals' single points, 3 runs (2 to 4 atoms): 64 to 800 s each on 8 vCPUs (AMD EPYC).", "relaxations with the treatment undone, on the learned potential PET-MAD-S (1.6): 132 s on 16 vCPUs (AMD EPYC 9755).", "HSE06 single points in our DFT code, from r²SCAN+rVV10's states, 2 runs (140 to 148 atoms): 32 to 70 s each on one H200.", "basin hopping on the learned potentials PET-MAD-XS and PET-MAD-S (1.6), 4 runs (148 atoms): 2,554 to 9,983 s each on 16 vCPUs (AMD EPYC, Intel Xeon).", "r²SCAN+rVV10 relaxations of a coverage's candidates in our DFT code, with other functionals' single points, 2 runs (148 atoms): 3,016 to 3,126 s each on 16 vCPUs (Intel Xeon).", "relaxations with a learned potential, and not DFT, 4 runs (148 atoms): 1 to 2 s each on one shared H100.", "r²SCAN+rVV10 relaxations of the surfaces that products leave behind, in our DFT code, with other functionals' single points (145 atoms): 1,884 s on 16 vCPUs (AMD EPYC)."]}